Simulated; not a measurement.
{"formula": "TiFeRh2", "space_group": "P4/mmm", "property": "optical response and colour of a metal", "method": {"name": "r²SCAN", "program": "dft", "known_error": "In our tests on 21 metals, its reflectance near 633 nm missed the measured one by 4 percentage points in the median, but by 19 to 28 in copper, TiN and AuAl₂, and in an earlier test by 38 in VN."}, "notes": ["The spectrum is that of independent particles, without local fields or spin–orbit coupling. The free electrons' damping isn't calculated, but taken as 0.1 eV. The transitions between bands are smeared by 0.1 eV, and their lifetimes, which would smooth peaks and dips, are left out.", "A reflectance is a flat surface's at normal incidence, and the colour is that of its mirror reflection in daylight. They and ε are means over polarisations. The film is free-standing and has that mean ε, and the sunlight is AM1.5G. The sphere is far smaller than the wavelength, and a value for a range is a mean over photon energy.", "These are the figures of the magnetic order that is given, and can change much with that order. The plasma energy and colour can be far off if the moments are false.", "The lowest plasmon is taken as the first energy at which ε₁ rises through zero with an ε₂ under 2, or under 5 if that zero is sharp. The strongest peak of energy loss can lie far higher. Over 8 eV ε₁ often grazes zero, so the plasmon can be many eV wide, and another zero could have counted. Its energy hasn't been tested against measurement.", "The remaining notes are on the crystal's structure and ground state.", "r²SCAN puts the magnetic metals Cr, Fe and Co too low in energy beside many of their compounds, so one that has been made can seem unstable, most of all where that element is among its competing phases.", "r²SCAN can give a metal moments that are too large, or that the real one lacks, and can choose the wrong order."], "values": {"unscreened_plasma_energy_of_free_electrons_eV": 3.99, "least_unscreened_plasma_energy_over_polarisations_eV": 3.3, "polarisation_of_plasmon_and_onset": "along c", "lowest_plasmon_eV": 10.74, "interband_onset_eV": null, "reflectance_percent": {"450 nm": 62, "550 nm": 57, "633 nm": 58, "650 nm": 58}, "permittivity_at_633_nm": {"ε1": 9.9, "ε2": 34}, "interband_ε2": {"0.5 eV": 28, "0.75 eV": 40, "1 eV": 41, "1.25 eV": 34, "1.5 eV": 34, "2 eV": 34, "3 eV": 32, "5 eV": 8.1}, "colour_CIELAB": {"L*": 81, "a*": 2, "b*": -3, "C*": 4}, "sunlight_absorbed_by_an_opaque_piece_percent": 40, "daylight_through_a_10_nm_film_percent": 13, "width_of_hyperbolic_range_eV": 0.0, "absorption_of_a_small_sphere_in_water_um2_per_um3": {"400 to 700 nm": 7.5, "700 to 1350 nm": 3.5}, "mean_interband_ε2_from_800_to_2500_nm": 36}, "structure": {"cell": {"a": 4.025, "c": 3.4}, "sites": [["Ti", "1a", 0, 0, 0], ["Fe", "1c", 0.5, 0.5, 0], ["Rh", "2e", 0, 0.5, 0.5]], "relaxed_in": "r²SCAN", "starting_structure": "a calculated one from the Alexandria database"}, "ground_state": {"method": "r²SCAN", "program": "dft", "energy_above_hull_meV_per_atom": 46, "magnetic_order": "antiferromagnetic"}, "notes_on_the_results": {"notes": ["The free electrons' plasma energy is 3.99 eV (3.3 across c and 5.1 along c). The plasmon is given for light polarised along c, where the crystal conducts best. That polarisation's ε₁ first rises through zero at 1.00 eV, but with an ε₂ of 26 that is too damped to count as a plasmon. The lowest zero that is sharp, or has little loss, is the plasmon at 10.74 eV.", "Up to 8 eV, the mean ε₂ of the transitions between bands has a local peak of 47 at 0.9 eV. For light polarised along c, the ε₂ of the transitions between bands is already over 1 at 0.3 eV, the lowest energy that is looked at, so no onset is given. A clear window, in which it stays under 1 just above the plasmon, is looked for only where the plasmon lies under 5 eV.", "At 633 nm, depending on the polarisation, it reflects 57% across c and 60% along c, a contrast of 3 points.", "The absorption of a small sphere of it in water has no strong, clear peak between 0.5 and 5 eV, but rises to 57 μm² per μm³ by 5 eV. The sphere's plasmon needs ε₁ near −3.5 and a small ε₂.", "From 0.50 eV to 1.00 eV, ε₁ is negative for one polarisation and positive for another, and that is the widest of several such stretches. But to count as hyperbolic it has to be larger in size than ε₂ in both, and no such range is 0.05 eV wide. Within that stretch it comes nearest at 0.68 eV, where ε is 31 + 44i across c and −29 + 30i along c."]}, "run_times": {"this_property": ["r²SCAN single point with independent-particle optics (8 atoms, 1,872 k-points, 468-point k-mesh for the optics, 140 bands, k·p interpolation between the k-points, spin-polarised): 73 s on 16 vCPUs (AMD EPYC)."]}}